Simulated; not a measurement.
{"formula": "ZrGeO4", "space_group": "I4_1/a", "property": "point defect", "of": {"defect": "Nb on Zr's site"}, "method": {"name": "HSE06 supercell at one k-point, with the atoms held where r²SCAN left them after a search in PBEsol, and corrected for its size, with a higher spin's energy counted from its closed shell's by a second code", "program": "VASP 6.6.1, with our DFT code for the band gap and the permittivities, our DFT code for the energy of a higher spin against its closed shell, and pydefect 0.10.1 for the correction", "known_error": "Twenty donors' levels were 0.13 eV from measured ones on average, but the eight deeper than 0.1 eV were 0.3 off and the worst 1.2. None of those checks against measurement had a state whose energy was counted from its closed shell's by a second code, as one is here."}, "notes": ["Charges from +1 to −1 were calculated, in a supercell of 96 atoms whose images lie 9.7 Å apart. There, at one mean-value k-point, away from Γ, VASP relaxed nine defect structures with PBEsol, and then, with r²SCAN, the best at each charge that the defect held. A relaxation stops, often at its first step in the second functional, once it is predicted to gain under 4 meV more in the first or 8 meV in the second, and that gain is counted. One that runs out of steps may have up to 50 meV left. The size correction (after Kumagai and Oba) uses a static permittivity of 14.5 to 18.4 by axis.", "Where Nb has a partly filled d or f shell, its levels are less sure, since its structures and spins are r²SCAN's, and a hybrid too can misplace such a shell.", "The remaining notes are on the crystal's structure and ground state.", "The gap in r²SCAN is typically 20 to 30% too narrow, by our tests."], "caution": "Some of these results are doubtful; see the notes after them.", "values": {"host_band_gap_eV": 5.78, "stable_charges": [1, 0, -1], "transition_levels": [{"charges": "+1/0", "above_valence_band_eV": 3.38, "below_conduction_band_eV": 2.4}, {"charges": "0/-1", "above_valence_band_eV": 4.99, "below_conduction_band_eV": 0.78}]}, "structure": {"origin_choice": 2, "cell": {"a": 4.872, "c": 10.595}, "sites": [["Zr", "4a", 0, 0.25, 0.125], ["Ge", "4b", 0, 0.25, 0.625], ["O", "16f", 0.172, 0.0166, 0.2935]], "relaxed_in": "r²SCAN", "starting_structure": "a measured one from the Crystallography Open Database"}, "ground_state": {"method": "r²SCAN", "program": "our DFT code", "energy_above_hull_meV_per_atom": 0, "magnetic_order": "none"}, "notes_on_the_results": {"notes": ["VASP then ran HSE06 on three of the defect's structures and on the perfect cell, with the atoms held. Those are the states that were stable in r²SCAN or might become so, and the hybrid hasn't tested any other charge. The valence-band top is the perfect cell's highest level, moved by r²SCAN's step from its k-point to the true top, and the gap of 5.8 eV is HSE06's by our DFT code.", "As the Fermi level rises through the gap, the defect's charge goes from +1 to 0, then −1. (+1/0) lies 3.38 eV above the valence-band top and 2.40 eV below the conduction-band bottom. (0/−1) lies 4.99 eV above the valence-band top and 0.78 eV below the conduction-band bottom.", "At a charge of +1, it has 8 O at 2.05 to 2.22 Å, where Zr had 8 O at 2.14 to 2.28 Å. At a charge of 0, with one unpaired electron and 92% of the atoms' spin on one Nb, it has 8 O at 2.15 to 2.23 Å, where Zr had 8 O at 2.14 to 2.28 Å. At a charge of −1, with two unpaired electrons and 80% of the atoms' spin on one Nb, it has 8 O at 2.20 to 2.32 Å, where Zr had 8 O at 2.14 to 2.28 Å.", "Where a closed shell's last filled and first empty orbitals lay close in energy and were at least partly localised, our DFT code relaxed it in r²SCAN both without spin and as a triplet. For the charge of −1, where they lay 0.27 eV apart, the triplet was then relaxed in VASP too, and there it lies 0.47 eV lower than the closed shell, and so takes its place. Our DFT code then ran HSE06 on both spins, each held at its own structure in r²SCAN. The higher spin's energy is VASP's for the closed shell plus our DFT code's difference, and its atoms' spins are our DFT code's, by Hirshfeld's partition. In HSE06 the triplet at −1 is 0.62 eV lower than the closed shell, and takes its place. No state with opposed spins and no net moment was sought.", "Each charge's spin was chosen in PBEsol, unless a triplet was run as above, and at a k-point that splits degenerate levels, so a higher one may be the true one. Only the nearest neighbours are listed, so longer bonds may be left out.", "HSE06 often makes so wide a gap too narrow, by a few tenths of an eV or, in the widest, by over 2 eV, so levels may lie further from one edge or both than is given, and one just inside the true gap may be missed."]}, "run_times": {"this_property": ["Our DFT code, r²SCAN single point (12 atoms, 75 k-points): 4 s on 4 vCPUs (Intel Xeon).", "Our DFT code, HSE06 single point with band energies (12 atoms, 4×4×4 k-mesh, bands at 4 k-points): 38 s on 16 vCPUs (AMD EPYC).", "Our DFT code, r²SCAN single point with band energies (12 atoms, 147 k-points, bands at 4 k-points): 8 s on 4 vCPUs (AMD EPYC).", "Our DFT code, r²SCAN DFPT Γ-point phonons, permittivity and Born charges with their ground state (12 atoms, 75 k-points, further k-points of its own for the field's response): 14 s on 16 vCPUs (AMD EPYC).", "pydefect, finite-size charge corrections, 14 runs: 2 to 3 s each on 4 vCPUs (AMD EPYC), summing to 32 s.", "Our DFT code, r²SCAN relaxation of a supercell's atoms, to compare its spins, 2 runs (96 atoms, 1 k-point): 3.7 min (3 steps) and 11 min (spin-polarised, 4 steps) on 4 vCPUs (Intel Xeon).", "Our DFT code, HSE06 single point of a supercell, to compare its spins, 2 runs (96 atoms, 1 k-point): 6.3 min and 10 min (spin-polarised) on 4 vCPUs (Intel Xeon).", "Its runs, timed or not, include those on the perfect crystal, and the semilocal search for the defect's structures."]}}